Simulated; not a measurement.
{"reaction": "Rh(thd)3 + H2 → RhH(thd)2 + Hthd", "what": "Exchange of thd in tris(2,2,6,6-tetramethyl-3,5-heptanedionato)rhodium with H2, in the gas", "ligands": {"thd": "2,2,6,6-tetramethyl-3,5-heptanedionato"}, "about": "Each species is calculated as one uncharged molecule in vacuum, in its lowest form found, whatever its form in a real solid, liquid or vapour. Molecules are chosen to fill series, and some have never been made.", "series": ["Exchange of X in RhX3 with H2, in the gas"], "method": {"program": "The DFT code, in Gaussian basis sets, with all electrons and scalar relativity (X2C).", "structures": "Shapes, conformers and spins were searched with the learned potential OrbMol-v2. The lowest few of each spin were then relaxed in PBE0-D3(BJ), which also gave the harmonic vibrations. That used x2c-TZVPPall on C and H, and the energies' basis on other atoms.", "energies": "Single points on those structures, each with a search for lower electronic states, in x2c-TZVPPall (quadruple zeta from K on) with added diffuse functions, and with no counterpoise correction. Open shells are unrestricted, and so is a singlet where that lowers it. Each species has the spin that is lowest in ωB97M-V, which is the main method. ωB97M(2) is a double hybrid. Its second-order term can fail badly for a partly filled d shell, above all in the first row.", "thermal_terms": "An ideal gas at 1 bar, of rigid rotors with PBE0-D3(BJ)'s unscaled harmonic vibrations. The entropy of modes under about 100 cm⁻¹ is damped by Grimme's formula. Only one conformer counts, so entropies and free energies of floppy molecules are rough. All the methods share these terms, and the spin–orbit shift.", "charges_and_bond_orders": "Intrinsic charges and spin populations come from the DFT code's own form of intrinsic atomic orbitals, and bond orders are Wiberg–Mayer indices in similar orbitals.", "spin_orbit_coupling": "Its shift is that of self-consistent two-component PBE0, in a triple-zeta basis with spin–orbit core potentials on heavy atoms. A light degenerate radical has its first-order lowering instead, and a free F, Cl or Br atom has its hydride's shift plus that lowering (an atom's from the DFT code's built-in PBE atom)."}, "check_against_measurements": "This reaction counts as unchecked, as the check had too few cases like it. On 30 measured exchange enthalpies (nearly all the mean, per ligand, of replacing all of a centre's halides, methyls or hydrides with HF or water), ωB97M-V is off by a mean of 5 kJ/mol (11%), and passes the marks that were set beforehand.", "check_of_the_search": "Of 139 random reactions that were searched again, with 2.5 times the effort and other random starts, 0 of 263 species and 2 of 32 saddles came out over 4 kJ/mol lower. The largest fall in a barrier was 41 kJ/mol (13%). The reaction enthalpies moved by a mean of 0.1 kJ/mol (0.04%). That leaves out 1 whose repeat hadn't ended.", "products_less_reactants": {"enthalpy_at_298_K_kJ_per_mol": {"ωB97M-V": 77.8, "PBE0-D3(BJ)": 66.7, "r²SCAN-D4": 92.9, "ωB97M(2)": 93.6}, "agreement": "The 4 values agree on its sign. They span 27 kJ/mol, or 35% of ωB97M-V's.", "its_parts_kJ_per_mol": {"ωB97M-V electronic energy": 66.6, "spin–orbit shift": 0.4, "PBE0-D3(BJ) zero-point energy": 17.8, "heating to 298 K": -6.9}, "PBE0-D3(BJ)_entropy_at_298_K_J_per_mol_K": 105, "ωB97M-V_Gibbs_energy_at_1_bar_kJ_per_mol": {"298 K": 47, "500 K": 24, "700 K": 3}, "D3(BJ)_dispersion's_part_of_PBE0's_value_kJ_per_mol": 44.8}, "barrier": {"path": "One step, in the reactant's spin, in which one molecule of the co-reactant binds to the centre, and passes a hydrogen to the leaving ligand's donor atom. No other mechanism was searched, and one may be faster. Oxidative addition followed by reductive elimination, a common path on a centre with d electrons to spare, wasn't searched.", "search": "It's the lowest found in 48 tries with the learned potential OrbMol-v2, refined in PBE0-D3(BJ). Only the potential's own saddle, which lies close by, was followed downhill to both sides.", "check_against_measurements": "This kind of step is unchecked, as the check had no such case. A check on 9 measured activation energies (of β-hydride elimination from alkyls of B, Al and Ga, and of the decay of SiH4, Si2H6 and GeH4) missed its marks, as only 5 gave a saddle in PBE0. With ωB97M-V added for such saddles, 9 of the same cases give one, and ωB97M-V is off by a mean of 10 kJ/mol (6.3%), and most on Si2H6, whose saddle lies under its products. Its changes between like molecules are 83% off, and too few are clear for a verdict.", "from_the_separate_reactants_to_the_saddle_without_tunnelling": {"enthalpy_at_298_K_kJ_per_mol": {"ωB97M-V": 154.8, "PBE0-D3(BJ)": 157.6, "r²SCAN-D4": 159.4, "ωB97M(2)": 165.2}, "agreement": "The 4 values agree on its sign. They span 10 kJ/mol, or 7% of ωB97M-V's.", "its_parts_kJ_per_mol": {"ωB97M-V electronic energy": 152.4, "spin–orbit shift": -0.5, "PBE0-D3(BJ) zero-point energy": 7.9, "heating to 298 K": -4.9}, "PBE0-D3(BJ)_entropy_at_298_K_J_per_mol_K": -98, "ωB97M-V_Gibbs_energy_at_1_bar_kJ_per_mol": {"298 K": 184, "500 K": 205, "700 K": 226}, "D3(BJ)_dispersion's_part_of_PBE0's_value_kJ_per_mol": -15.9}, "saddle_in_PBE0-D3(BJ)": {"imaginary_wavenumber_cm⁻¹": 361, "breaking": [{"bond": "H–H", "length_Å": 0.761, "order": 0.87}, {"bond": "Rh–O", "length_Å": 2.788, "order": 0.07}], "forming": [{"bond": "O–H", "length_Å": 1.876, "order": 0.03}, {"bond": "Rh–H", "length_Å": 2.193, "order": 0.06}], "moving_hydrogen's_intrinsic_charge_e": 0.04, "centre's_intrinsic_charge_e": 1.24, "atoms_Å": "Rh 0.000 0.000 0.000; C 4.140 3.436 -0.002; C 3.020 2.793 -0.809; C 3.626 1.985 -1.962; C 2.116 3.888 -1.377; C 2.178 1.810 0.007; O 1.159 1.406 -0.640; C 2.560 1.411 1.280; C 1.945 0.423 2.063; C 2.443 0.115 3.474; C 3.700 0.884 3.860; C 2.720 -1.387 3.562; C 1.307 0.488 4.433; O 0.963 -0.284 1.713; H 4.865 2.702 0.351; H 3.754 3.988 0.857; H 4.674 4.144 -0.640; H 4.278 1.195 -1.585; H 2.843 1.526 -2.566; H 4.220 2.643 -2.599; H 2.700 4.531 -2.039; H 1.700 4.508 -0.581; H 1.290 3.461 -1.942; H 3.423 1.894 1.698; H 3.994 0.599 4.872; H 4.536 0.656 3.197; H 3.536 1.963 3.857; H 3.521 -1.678 2.879; H 3.030 -1.644 4.577; H 1.830 -1.961 3.312; H 1.091 1.558 4.387; H 0.396 -0.054 4.182; H 1.595 0.242 5.457; C -1.011 0.135 -5.335; C -1.389 0.649 -3.953; C -2.878 0.404 -3.706; C -1.101 2.153 -3.871; C -0.600 0.000 -2.817; O -1.004 0.349 -1.674; C 0.465 -0.870 -3.081; C 1.276 -1.487 -2.131; C 2.341 -2.505 -2.538; C 1.976 -3.833 -1.866; C 2.440 -2.715 -4.043; C 3.691 -2.018 -2.007; O 1.230 -1.298 -0.877; H -1.178 -0.940 -5.427; H 0.032 0.348 -5.579; H -1.631 0.633 -6.083; H -3.168 0.770 -2.722; H -3.112 -0.662 -3.760; H -3.468 0.921 -4.465; H -1.388 2.544 -2.894; H -1.668 2.679 -4.642; H -0.040 2.359 -4.028; H 0.657 -1.104 -4.111; H 2.728 -4.587 -2.108; H 1.007 -4.195 -2.216; H 1.930 -3.719 -0.784; H 3.221 -3.449 -4.250; H 1.508 -3.096 -4.463; H 2.706 -1.793 -4.565; H 3.988 -1.086 -2.493; H 4.460 -2.766 -2.212; H 3.647 -1.847 -0.932; C -5.542 -0.788 1.285; C -4.953 -0.424 -0.081; C -5.835 0.624 -0.752; C -4.903 -1.673 -0.956; C -3.514 0.057 0.190; O -2.646 -0.808 0.340; C -3.283 1.448 0.372; C -2.115 1.997 0.858; C -2.092 3.445 1.370; C -3.401 4.194 1.162; C -0.968 4.189 0.650; C -1.781 3.389 2.869; O -0.981 1.427 1.011; H -4.937 -1.555 1.770; H -6.559 -1.172 1.167; H -5.581 0.084 1.941; H -6.798 0.177 -1.010; H -6.039 1.474 -0.098; H -5.384 1.001 -1.672; H -4.252 -2.426 -0.515; H -5.906 -2.091 -1.065; H -4.522 -1.439 -1.952; H -4.127 2.107 0.275; H -3.666 4.261 0.105; H -3.297 5.212 1.544; H -4.228 3.724 1.697; H -0.016 3.691 0.824; H -0.902 5.216 1.017; H -1.144 4.221 -0.427; H -1.705 4.401 3.273; H -2.570 2.863 3.411; H -0.840 2.868 3.044; H -0.373 -2.070 0.622; H -1.097 -1.836 0.594"}}, "rates": {"method": "Transition-state theory for this one path, with no tunnelling or recrossing, for a free precursor molecule in 100 Pa of the co-reactant. It's capped where the step or its reverse would outrun the collisions of hard spheres 5 Å across. Oxidative addition followed by reductive elimination, a common path on a centre with d electrons to spare, wasn't searched. It's the forward rate alone, in the high-pressure limit, so a small molecule at a reactor's pressure can be far slower, and a surface far faster. The rates aren't checked against measurements, and an error of 10 kJ/mol changes one 8-fold at 300 °C. The methods share their entropies, whose error can be tenfold too, and isn't in the spread.", "200 °C": {"log10_of_the_rate_per_s": {"ωB97M-V": -12.3, "PBE0-D3(BJ)": -12.6, "r²SCAN-D4": -12.8, "ωB97M(2)": -13.5}, "spread_across_methods_in_powers_of_ten": 1.1, "in_ωB97M-V": {"set_by": "the saddle", "ΔH_kJ_per_mol": 154, "log10_of_the_prefactor_of_exp(−ΔH/RT)_per_s": 4.7}}, "300 °C": {"log10_of_the_rate_per_s": {"ωB97M-V": -9.3, "PBE0-D3(BJ)": -9.6, "r²SCAN-D4": -9.7, "ωB97M(2)": -10.2}, "spread_across_methods_in_powers_of_ten": 0.9, "in_ωB97M-V": {"set_by": "the saddle", "ΔH_kJ_per_mol": 154, "log10_of_the_prefactor_of_exp(−ΔH/RT)_per_s": 4.8}}, "400 °C": {"log10_of_the_rate_per_s": {"ωB97M-V": -7.2, "PBE0-D3(BJ)": -7.4, "r²SCAN-D4": -7.5, "ωB97M(2)": -8.0}, "spread_across_methods_in_powers_of_ten": 0.8, "in_ωB97M-V": {"set_by": "the saddle", "ΔH_kJ_per_mol": 155, "log10_of_the_prefactor_of_exp(−ΔH/RT)_per_s": 4.8}}}, "species": [{"species": "Rh(thd)3", "name": "tris(2,2,6,6-tetramethyl-3,5-heptanedionato)rhodium", "formula": "C33H57O6Rh", "spin": "singlet", "spins_tried": ["singlet", "triplet", "quintet"], "starts_relaxed": {"by the learned potential": 86, "by DFT, until clearly higher": 6}, "in_PBE0-D3(BJ)": {"bonds_to_the_centre": [{"ligand": "thd", "count": 3, "binds": "by 2 of its 2 possible donor atoms", "distances_Å": {"Rh–O": [1.983, 1.984]}, "sum_of_those_bonds'_orders": 0.84, "ligand's_intrinsic_charge_e": -0.41}], "angles_degrees": {"O–Rh–O": [88, 89, 94, 176]}, "centre's_charge_e": {"intrinsic": 1.23, "Bader": 1.53}, "dipole_moment_D": 0.04, "highest_filled_level_eV": -6.07, "orbital_gap_eV": 5.12, "zero_point_energy_kJ_per_mol": 2234.4, "entropy_at_298_K_J_per_mol_K": 1070, "strongest_harmonic_infrared_bands_[cm⁻¹,km/mol]": [[1492, 395], [1566, 1041], [1629, 1382], [3047, 455], [3121, 472]], "atoms_Å": "Rh 0.000 0.000 0.000; C 4.906 2.200 0.792; C 3.759 1.980 -0.184; C 4.272 1.198 -1.398; C 3.215 3.336 -0.640; C 2.592 1.185 0.403; O 1.638 1.040 -0.413; C 2.640 0.693 1.711; C 1.654 -0.060 2.354; C 1.825 -0.506 3.807; C 3.155 -0.094 4.424; C 1.703 -2.032 3.841; C 0.680 0.119 4.609; O 0.559 -0.441 1.851; H 5.347 1.258 1.122; H 4.588 2.762 1.672; H 5.691 2.776 0.298; H 4.664 0.224 -1.097; H 3.471 1.038 -2.118; H 5.077 1.754 -1.883; H 4.010 3.913 -1.117; H 2.839 3.911 0.210; H 2.399 3.205 -1.350; H 3.523 0.919 2.279; H 3.198 -0.455 5.454; H 4.002 -0.525 3.887; H 3.273 0.991 4.449; H 2.508 -2.501 3.271; H 1.765 -2.385 4.873; H 0.753 -2.352 3.415; H 0.744 1.210 4.595; H -0.284 -0.173 4.194; H 0.732 -0.212 5.649; C -0.836 -0.446 -5.351; C -1.126 0.349 -4.086; C -2.635 0.354 -3.826; C -0.631 1.787 -4.267; C -0.454 -0.217 -2.834; O -0.687 0.472 -1.800; C 0.320 -1.378 -2.894; C 0.964 -2.007 -1.824; C 1.804 -3.267 -2.038; C 1.238 -4.362 -1.131; C 1.814 -3.761 -3.478; C 3.236 -2.932 -1.609; O 0.940 -1.634 -0.617; H -1.197 -1.473 -5.279; H 0.231 -0.468 -5.582; H -1.347 0.025 -6.194; H -2.870 0.930 -2.932; H -3.011 -0.662 -3.689; H -3.156 0.798 -4.678; H -0.838 2.380 -3.378; H -1.131 2.245 -5.123; H 0.446 1.809 -4.449; H 0.431 -1.836 -3.860; H 1.848 -5.264 -1.215; H 0.215 -4.615 -1.416; H 1.232 -4.036 -0.091; H 2.428 -4.662 -3.542; H 0.812 -4.019 -3.826; H 2.240 -3.023 -4.159; H 3.660 -2.149 -2.241; H 3.866 -3.820 -1.696; H 3.256 -2.586 -0.576; C -3.286 -2.858 1.685; C -3.809 -1.695 0.838; C -5.106 -1.176 1.443; C -4.076 -2.178 -0.591; C -2.701 -0.644 0.759; O -1.623 -1.104 0.285; C -2.922 0.670 1.179; C -2.005 1.724 1.136; C -2.376 3.114 1.654; C -3.809 3.220 2.157; C -2.167 4.108 0.509; C -1.413 3.440 2.800; O -0.823 1.666 0.694; H -2.364 -3.256 1.265; H -4.032 -3.655 1.719; H -3.085 -2.536 2.709; H -5.839 -1.986 1.467; H -4.966 -0.826 2.467; H -5.534 -0.362 0.853; H -3.163 -2.569 -1.041; H -4.830 -2.969 -0.580; H -4.446 -1.363 -1.217; H -3.896 0.893 1.573; H -4.533 3.003 1.370; H -3.992 4.240 2.502; H -3.997 2.549 2.997; H -1.144 4.060 0.139; H -2.370 5.123 0.858; H -2.842 3.893 -0.322; H -1.608 4.448 3.173; H -1.541 2.740 3.629; H -0.379 3.384 2.461"}}, {"species": "H2", "name": "hydrogen", "formula": "H2", "smiles": "[H][H]", "spin": "singlet"}, {"species": "RhH(thd)2", "name": "hydridobis(2,2,6,6-tetramethyl-3,5-heptanedionato)rhodium", "formula": "C22H39O4Rh", "spin": "singlet", "spins_tried": ["singlet", "triplet", "quintet"], "starts_relaxed": {"by the learned potential": 62, "by DFT, until clearly higher": 8}, "in_PBE0-D3(BJ)": {"bonds_to_the_centre": [{"ligand": "H", "count": 1, "distances_Å": {"Rh–H": 1.49}, "bond_order": 0.89, "relaxed_force_constant_N_per_m": 324, "ligand's_intrinsic_charge_e": 0.02}, {"ligand": "thd", "count": 2, "binds": "by 2 of its 2 possible donor atoms", "distances_Å": {"Rh–O": [1.984, 1.984]}, "sum_of_those_bonds'_orders": 0.82, "ligand's_intrinsic_charge_e": -0.45}], "angles_degrees": {"H–Rh–O": [91, 92], "O–Rh–O": [87, 93, 177]}, "centre's_charge_e": {"intrinsic": 0.87, "Bader": 1.08}, "dipole_moment_D": 0.28, "highest_filled_level_eV": -5.92, "orbital_gap_eV": 4.79, "zero_point_energy_kJ_per_mol": 1509.9, "entropy_at_298_K_J_per_mol_K": 807, "strongest_harmonic_infrared_bands_[cm⁻¹,km/mol]": [[1467, 348], [1567, 850], [1614, 1016], [3047, 313], [3121, 319]], "atoms_Å": "Rh 0.000 0.000 0.000; H -1.304 0.167 -0.703; C 1.615 -3.382 -3.958; C 0.970 -3.251 -2.585; C 1.787 -4.049 -1.566; C -0.457 -3.806 -2.643; C 0.881 -1.810 -2.081; O 0.347 -1.714 -0.937; C 1.367 -0.747 -2.847; C 1.393 0.598 -2.467; C 2.013 1.662 -3.373; C 2.570 1.109 -4.677; C 3.141 2.337 -2.588; C 0.922 2.691 -3.684; O 0.939 1.069 -1.382; H 1.053 -2.846 -4.725; H 2.643 -3.016 -3.961; H 1.638 -4.436 -4.243; H 1.828 -5.099 -1.865; H 2.811 -3.674 -1.504; H 1.336 -3.985 -0.576; H -0.937 -3.735 -1.667; H -1.062 -3.255 -3.366; H -0.434 -4.855 -2.948; H 1.790 -0.990 -3.804; H 1.794 0.636 -5.283; H 2.991 1.929 -5.262; H 3.367 0.383 -4.505; H 3.576 3.142 -3.184; H 2.766 2.756 -1.655; H 3.935 1.624 -2.351; H 0.516 3.111 -2.765; H 1.339 3.501 -4.288; H 0.104 2.236 -4.247; C 0.428 3.770 2.764; C -1.000 3.255 2.569; C -1.695 4.076 1.479; C -1.769 3.401 3.875; C -0.907 1.813 2.068; O -0.260 1.703 0.984; C -1.488 0.762 2.781; C -1.420 -0.595 2.453; C -2.046 -1.659 3.354; C -3.078 -2.421 2.518; C -0.931 -2.616 3.784; C -2.724 -1.090 4.593; O -0.853 -1.080 1.429; H 0.948 3.200 3.537; H 0.996 3.691 1.838; H 0.404 4.817 3.073; H -2.719 3.730 1.320; H -1.734 5.127 1.776; H -1.156 3.998 0.536; H -1.790 4.454 4.161; H -1.298 2.846 4.689; H -2.803 3.065 3.778; H -2.011 1.017 3.684; H -3.887 -1.760 2.198; H -3.512 -3.228 3.111; H -2.613 -2.848 1.630; H -1.349 -3.423 4.390; H -0.179 -2.097 4.384; H -0.438 -3.049 2.915; H -2.021 -0.553 5.233; H -3.144 -1.911 5.179; H -3.544 -0.417 4.335"}}, {"species": "Hthd", "name": "2,2,6,6-tetramethyl-3,5-heptanedione (enol)", "formula": "C11H20O2", "smiles": "CC(C)(C)C(=O)/C=C(\\O)C(C)(C)C", "spin": "singlet"}], "run_times": ["search over shapes, conformers and spins, with the learned potential OrbMol-v2, 4 runs (2 to 97 atoms): 10 to 5,142 s each on 4 vCPUs (AMD EPYC).", "PBE0-D3(BJ) relaxations and vibrations, in the DFT code, 2 runs (66 to 97 atoms): 267 to 283 s each on one H200.", "single points in four functionals, with PBE0's charges and bond orders, in the DFT code, 3 runs (66 to 99 atoms): 72 to 214 s each on one H200.", "PBE0-D3(BJ) relaxations and vibrations, in the DFT code (2 atoms): 3 s on 4 vCPUs (AMD EPYC).", "single points in four functionals, with PBE0's charges and bond orders, in the DFT code (2 atoms): 10 s on 4 vCPUs (AMD EPYC).", "PBE0-D3(BJ) relaxations and vibrations, in the DFT code (33 atoms): 122 s on 16 vCPUs (AMD EPYC).", "single points in four functionals, with PBE0's charges and bond orders, in the DFT code (33 atoms): 116 s on 16 vCPUs (AMD EPYC).", "PBE0 single points without and with spin–orbit coupling, in the DFT code, 3 runs (66 to 99 atoms): 86 to 201 s each on 32 vCPUs (AMD EPYC).", "PBE0 single points without and with spin–orbit coupling, in the DFT code (2 atoms): 3 s on 4 vCPUs (AMD EPYC).", "PBE0 single points without and with spin–orbit coupling, in the DFT code (33 atoms): 37 s on 8 vCPUs (AMD EPYC).", "search for the saddle point, with the learned potential OrbMol-v2 (99 atoms): 12,144 s on 4 vCPUs (AMD EPYC).", "PBE0-D3(BJ) saddle search and vibrations, in the DFT code (99 atoms): 193 s on one H200."]}